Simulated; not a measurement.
{"formula": "Y4Rh2Pd", "space_group": "R-3m", "property": "Bader charges", "method": {"name": "r²SCAN, with Bader's analysis of the density", "program": "our DFT code", "known_error": "In our tests on over 100 crystals, our DFT code's and VASP's mean charges of an element differed by 0.01 e in the median, and by about 0.3 e at most, in perchlorates, where our DFT code's match a calculation with all the electrons."}, "notes": ["Sites are numbered by element in the order of the structure's list, and are given only where an element's atoms differ by 0.05 e or more.", "A Bader charge is not an oxidation state: in a salt it's usually smaller, and in an alloy it also counts how the atoms share the space.", "Our own script averages the atoms' charges, and gives any maximum of the density on a bond between two like atoms of a non-metal or metalloid to those atoms.", "Electrons between the atoms, as in an electride, count as an atom's unless the density has a maximum there."], "values": {"mean_charges_e": {"Y": 1.53, "Rh": -2.31, "Pd": -1.51}, "charges_of_unlike_sites_e": {"Y1": 1.49, "Y2": 1.57}, "mean_basin_volumes_Å3": {"Y": 16.9, "Rh": 33.9, "Pd": 25.1}}, "structure": {"cell": {"a": 4.832, "c": 23.787}, "sites": [["Y", "6c", 0, 0, 0.1265], ["Y", "6c", 0, 0, 0.3773], ["Rh", "6c", 0, 0, 0.251], ["Pd", "3a", 0, 0, 0]], "relaxed_in": "r²SCAN", "starting_structure": "a calculated one from the Alexandria database"}, "ground_state": {"method": "r²SCAN", "program": "our DFT code", "energy_above_hull_meV_per_atom": 31, "magnetic_order": "none"}, "run_times": {"this_property": ["Our DFT code, r²SCAN single point with Bader charges (7 atoms, 500 k-points): 14 s on 4 vCPUs (AMD EPYC)."]}}